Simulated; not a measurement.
{"formula": "KLi6IrO6", "space_group": "R-3m", "property": "altermagnetism and spin splitting", "method": {"name": "r²SCAN", "program": "dft", "known_error": "Its classing of a given order agreed with a second analysis for all 137 antiferromagnets in our tests, so it is as sure as the calculated order and structure."}, "notes": ["These values belong to the calculated collinear order, which may well not be the real one, and another order would have others.", "The values leave out spin–orbit coupling.", "The remaining notes are on the crystal's structure and ground state.", "The ground state's two gaps alone don't show whether spin–orbit coupling has inverted the bands.", "The magnetic orders were compared without spin–orbit coupling, which is strong on Ir, and can change which is lowest.", "r²SCAN can choose the wrong magnetic order, or give one to a crystal that really has none."], "caution": "The crystal's structure or ground state is in some doubt; see the notes after the results.", "values": {"is_altermagnet": false, "largest_spin_moment_within_a_sphere_μB": 0.89}, "structure": {"cell": {"a": 8.161, "c": 7.107}, "sites": [["K", "3a", 0, 0, 0], ["Li", "18g", 0.3393, 0, 0.5], ["Ir", "3b", 0, 0, 0.5], ["O", "18h", 0.1177, 0.8823, 0.6565]], "relaxed_in": "r²SCAN", "starting_structure": "a calculated one from the Materials Project"}, "ground_state": {"method": "r²SCAN", "program": "dft", "energy_above_hull_meV_per_atom": 0, "magnetic_order": "antiferromagnetic"}, "notes_on_the_results": {"notes": ["In the calculated order, spins are opposed in 2/3 of the Ir–Ir pairs at 5.27 Å and in 2/3 at 6.68 Å. The real crystal's pattern can be another.", "It isn't an altermagnet, since a translation takes one spin's atoms to the other's, which makes the two spins' bands the same at every k-point. None of the orders that were searched is one.", "The remaining notes are on the crystal's structure and ground state.", "A distortion to a lower symmetry strains the crystal by up to 1.4% and shifts atoms by up to 0.03 Å, which is averaged out in the structure that is given.", "Without a U, the gap in r²SCAN of a compound with moments on an open d shell can be several times too narrow.", "By the formula's charges, its Ir has four 5d electrons, and in an octahedron spin–orbit coupling usually leaves such an ion with no moment (J = 0). So the real crystal may well have no moments on Ir, and no order of them. In our tests K₂OsBr₆ and Ba₂YIrO₆ kept their moments even with the coupling, though both are really non-magnetic (Warzanowski et al., doi:10.1103/PhysRevB.108.125120, 2023; and Hammerath et al., arXiv:1707.06027, 2017)."]}}